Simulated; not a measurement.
{"formula": "Y3HfAs4", "space_group": "Cmmm", "property": "relaxed structure and formation energy", "method": {"name": "r²SCAN", "program": "dft", "known_error": "On compounds other than oxides and halides in our tests, it missed measured formation enthalpies by 0.06 eV per atom and volumes by 1.6% on average. Its competing phases and elements may have used any of our builds. Put on one zero, their energies agreed within 0.13 meV per atom in nine of ten, but about one magnetic run in fifty ended in another state."}, "notes": ["A learned potential took the relaxation's first steps, and DFT finished it. No distortion of lower symmetry was looked for, except any that an order of spins or orbitals brings, so the crystal may be unstable against one.", "The values with spin–orbit coupling rest on a further run, with no atom moved. All the others leave it out.", "The hull is built from a list of measured and predicted phases of these elements, in the same method. Most of those were relaxed by a learned potential and then loosely by DFT, which in a few left the potential's cell as it was.", "In our tests the cohesive energies of 22 transition metals missed by 0.4 eV per atom on average, and a compound carries its elements' errors in proportion.", "The states at the Fermi level are averaged over about 0.1 eV.", "A label such as Y1 counts that element's sites, in the structure's order.", "The formation energy is relative to hcp Y (ferromagnetic in r²SCAN, unlike the real metal; the moments lower that metal by about 40 meV per Y atom), hcp Hf and black As (not its usual form).", "Our list of phases has no other structure of this formula, so none was compared."], "structure": {"cell": {"a": 8.079, "b": 11.387, "c": 4.027}, "sites": [["Y", "2a", 0, 0, 0], ["Y", "4f", 0.25, 0.25, 0.5], ["Hf", "2b", 0.5, 0, 0], ["As", "4h", 0.2631, 0, 0.5], ["As", "4i", 0, 0.257, 0]], "relaxed_in": "r²SCAN", "before_relaxation": {"source": "a calculated one from the Alexandria database", "space_group": "Cmmm", "cell": {"a": 8.097, "b": 11.409, "c": 4.035}, "sites": [["Y", "2a", 0, 0, 0], ["Y", "4f", 0.25, 0.25, 0.5], ["Hf", "2b", 0.5, 0, 0], ["As", "4h", 0.263, 0, 0.5], ["As", "4i", 0, 0.2571, 0]]}}, "values": {"formation_energy_eV_per_atom": -1.638, "energy_above_hull_meV_per_atom": 12, "cohesive_energy_eV_per_atom": 5.41, "band_gap_eV": 0.0, "states_at_fermi_level_per_eV_per_atom": 0.21, "unenhanced_sommerfeld_coefficient_mJ_per_K2_per_mol_of_atoms": 0.5, "density_g_per_cm3": 6.68, "volume_Å3_per_atom": 23.15, "magnetic_order": "none", "formation_energy_with_spin_orbit_eV_per_atom": -1.637, "band_gap_with_spin_orbit_eV": 0.0, "states_at_fermi_level_with_spin_orbit_per_eV_per_atom": 0.21, "dimensions_of_bonding": 3, "is_polar": false, "nearest_neighbours_Å": {"Hf–As": 2.77, "Y–As": 2.85}, "neighbours": {"Y1": "6 As at 2.93 Å [YAs₆ octahedron, angles 87 to 93°]", "Y2": "6 As at 2.85 Å [YAs₆ octahedron, angles 87 to 93°]", "Hf": "6 As (2 at 2.77 and 4 at 2.78 Å) [HfAs₆ octahedron]", "As1": "2 Hf at 2.78 Å and 4 Y (2 at 2.85 and 2 at 2.93 Å)", "As2": "1 Hf at 2.77 Å and 5 Y (4 at 2.85 and 1 at 2.93 Å)"}, "lowest_mixture_of_other_formulas": [{"formula": "YAs", "space_group": "Fm-3m", "share_of_atoms": 0.75, "formation_energy_eV_per_atom": -1.816, "structure_is_from": "the Materials Project"}, {"formula": "HfAs", "space_group": "P6_3/mmc", "share_of_atoms": 0.25, "formation_energy_eV_per_atom": -1.151, "structure_is_from": "the Materials Project"}], "energy_above_that_mixture_meV_per_atom": 12}, "notes_on_the_results": {"notes": ["Through its 6 As, Y1 shares edges with 10 Y and 2 Hf, and corners with 6 Hf. Through its 6 As, Y2 shares edges with 8 Y and 4 Hf, and corners with 6 Y (Y–As–Y 176 to 177°). Through its 6 As, Hf shares edges with 10 Y and 2 Hf, and corners with 6 Y.", "No lower state came from starting with parallel or opposed spins."]}, "run_times": {"relaxation_and_ground_state": ["The learned potential PET-MAD, first guess at the structure, which DFT may not use (8 atoms): 11 s on 4 vCPUs (AMD EPYC).", "r²SCAN single point, 8 runs (8 atoms): from 10 s (180 k-points, light settings) to 34 s (180 k-points, spin-polarised, light settings) on 4 vCPUs, summing to 2.3 min.", "r²SCAN single point, 4 runs (16 atoms, spin-polarised, light settings): from 12 s (90 k-points) to 23 s (160 k-points) on 16 vCPUs (AMD EPYC), summing to 62 s.", "r²SCAN relaxation (8 atoms, 224 k-points, 4 steps): 9 s on 16 vCPUs (AMD EPYC).", "r²SCAN single point with band energies (8 atoms, 240 k-points, bands at 185 k-points): 10 s on 16 vCPUs (AMD EPYC).", "r²SCAN single point with density of states (8 atoms, 147 k-points, 1,176-point k-mesh for the density of states): 11 s on 16 vCPUs (AMD EPYC).", "r²SCAN+SOC single point with density of states (8 atoms, 147 k-points, 1,176-point k-mesh for the density of states): 25 s on 16 vCPUs (AMD EPYC).", "Together these used 41 vCPU-minutes."]}}